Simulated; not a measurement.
{"formula": "CeCuPH", "space_group": "P-3m1", "property": "band gap", "method": {"name": "HSE06, without phonons or spin–orbit coupling", "program": "dft", "known_error": "In our tests HSE06 closed several narrow gaps, of up to 0.3 eV, and an optical one of 0.75 eV. A zero can also be false where the real crystal has a lower symmetry."}, "notes": ["The remaining notes are on the crystal's structure and ground state.", "r²SCAN leaves the 4f electron of trivalent Ce at the Fermi level, which can make an insulator a metal. A partly filled 4f shell has several states in r²SCAN, and a calculation can end in one that is up to 0.1 eV per atom above the lowest.", "r²SCAN can give a metal moments that are too large, or that the real one lacks, and can choose the wrong order."], "values": {"band_gap_eV": 0.0}, "structure": {"cell": {"a": 4.021, "c": 8.714}, "sites": [["Ce", "1a", 0, 0, 0], ["Ce", "1b", 0, 0, 0.5], ["Cu", "2d", "1/3", "2/3", 0.2432], ["P", "2d", "1/3", "2/3", 0.7142], ["H", "2d", "1/3", "2/3", 0.0514]], "relaxed_in": "r²SCAN", "starting_structure": "a calculated one, made by putting other elements into a structure from the Materials Project or the Crystallography Open Database and relaxing it with the learned potential PET-OMat"}, "ground_state": {"method": "r²SCAN", "program": "dft", "energy_above_hull_meV_per_atom": 0, "band_gap_eV": 0.0, "magnetic_order": "antiferromagnetic"}, "notes_on_the_results": {"notes": ["The bands touch, cross or nearly do, so any gap is under 0.05 eV.", "The band edges aren't followed once the gap has closed, so how far the bands overlap or have crossed is unknown."]}, "run_times": {"this_property": ["HSE06 single point with band energies, with its SCF unconverged, 2 runs (32 atoms, 30 k-points, bands at 11 k-points, spin-polarised): 4.2 to 6.1 min each on 32 vCPUs.", "PBEsol+U single point, 2 runs (32 atoms, 8 k-points, spin-polarised): 2.3 to 2.8 min each on 4 vCPUs.", "PBEsol+U search for the lowest filling of the orbitals (32 atoms, 8 k-points, spin-polarised, light settings): 12 min on 4 vCPUs (AMD EPYC).", "HSE06 single point with band energies (32 atoms, 30 k-points, bands at 11 k-points, spin-polarised): 50 min on 32 vCPUs (AMD EPYC).", "Together these used 33 vCPU-hours."]}}